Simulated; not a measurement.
{"formula": "Ba2NbO4", "space_group": "I4/mmm", "property": "band gap", "method": {"name": "HSE06, without phonons or spin–orbit coupling", "program": "dft", "known_error": "In our tests HSE06 left no gap in two magnets that are measured to have one of about 1 eV or more."}, "notes": ["The calculation keeps the crystal's symmetry, so it could miss a gap that needs orbitals or charges to order, or atoms to pair.", "Spin–orbit coupling, which is left out, can open a gap in a partly filled 4d or 5d shell.", "An atomic sphere holds only a third to three quarters of a 4d or 5d ion's spin.", "The remaining notes are on the crystal's structure and ground state.", "Without a U, r²SCAN can turn an insulating oxide or halide with moments into a metal.", "r²SCAN can give a metal moments that are too large, or that the real one lacks, and can choose the wrong order."], "values": {"band_gap_eV": 0.0, "sizes_of_the_largest_moments_within_atomic_spheres_μB": {"Nb": 0.27}}, "structure": {"cell": {"a": 4.094, "c": 13.45}, "sites": [["Ba", "4e", 0, 0, 0.3535], ["Nb", "2a", 0, 0, 0], ["O", "4c", 0, 0.5, 0], ["O", "4e", 0, 0, 0.1543]], "relaxed_in": "r²SCAN", "starting_structure": "a calculated one from the Alexandria database"}, "ground_state": {"method": "r²SCAN", "program": "dft", "energy_above_hull_meV_per_atom": 6, "band_gap_eV": 0.0, "magnetic_order": "antiferromagnetic"}, "run_times": {"this_property": ["HSE06 single point with band energies (14 atoms, 98 k-points, bands at 4 k-points, spin-polarised): 2.4 min on 16 vCPUs (AMD EPYC).", "HSE06 single point with band energies (14 atoms, 98 k-points, bands at 4 k-points, spin-polarised): 2.4 min on 32 vCPUs (AMD EPYC).", "PBEsol+U single point, 3 runs (14 atoms, 16 k-points, spin-polarised): 6 to 21 s each on 4 vCPUs, summing to 38 s.", "PBEsol+U search for the lowest filling of the orbitals (14 atoms, 16 k-points, spin-polarised, light settings): 2.9 min on 4 vCPUs (Intel Xeon Platinum 8488C).", "PBEsol+U single point (14 atoms, 16 k-points, spin-polarised): 8 s on 4 vCPUs (Intel Xeon 6975P-C).", "Together these used 2.2 vCPU-hours."]}}